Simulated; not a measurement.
{"formula": "I", "space_group": "Cmce", "property": "an insulator's quasiparticle gap, as photoemission measures it", "method": {"name": "G₀W₀, starting from the crystal as relaxed in r²SCAN+rVV10", "program": "dft", "settings": {"start": "HSE06"}, "as_run": ["G₀W₀ from HSE06, by the DFT code, on the structure that r²SCAN+rVV10 relaxed in the DFT code, with the screening's full dependence on frequency and without spin–orbit coupling or phonons."], "by_quantity": ["band gap, least direct gap: G₀W₀ from HSE06"], "in_general": "One step of many-body perturbation theory corrects a starting functional's band edges for screened exchange and correlation. Excitons, phonons and spin–orbit coupling, which usually lower absorption edges, are left out. Started from r²SCAN it averaged 0.1 eV above 24 simple solids' measured gaps, and started from HSE06 0.3, scattering by 0.2. From r²SCAN, shallow filled d levels left gaps too narrow, by 1.4 eV in CuCl and 0.5 in ZnO, probably partly because our basis is incomplete. The DFT code calculates the quasiparticle levels. Our own scripts extrapolate them in plane waves and k-points, interpolate the corrections onto the crystal's denser bands, and for heavy atoms may estimate spin–orbit coupling from its effect in r²SCAN."}, "notes": ["G₀W₀ from HSE06, by the DFT code, on the structure that r²SCAN+rVV10 relaxed in the DFT code, with the screening's full dependence on frequency and without spin–orbit coupling or phonons."], "caution": "Some of these results are doubtful; see the notes after them.", "structure": {"cell": {"a": 7.337, "b": 4.545, "c": 9.757}, "sites": [["I", "8f", 0, 0.1622, 0.1207]], "relaxed_in": "r²SCAN+rVV10", "starting_structure": "a measured one from the Crystallography Open Database"}, "values": {"band_gap_by_G₀W₀_from_HSE06_in_eV": 2.2, "least_direct_gap_by_G₀W₀_from_HSE06_in_eV": 2.55, "excess_of_the_least_direct_gap_over_the_band_gap_by_G₀W₀_from_HSE06_in_eV": 0.35}, "notes_on_the_results": {"notes": ["Band gap by G₀W₀: 2.20 eV, indirect, from the zone-boundary point k = (0.5, 0.5, 0.5) to a point near k = (1, 0.11, 0). The least direct gap is 2.55 eV, at Γ. In r²SCAN+rVV10 the valence-band top lies elsewhere, at Γ. G₀W₀ puts the band there 0.18 eV below its own top. Here k is in the reciprocal axes of the conventional cell.", "In HSE06, G₀W₀'s two edge states lie 1.66 eV apart. With bare exact exchange in place of HSE06's exchange and correlation they would lie 6.4 eV apart, so screening takes back 4.2 eV. The quasiparticles' weights Z are 0.76 at the top and 0.76 at the bottom.", "Convergence: 256 k-points, with the screening and the empty bands cut off at 100 eV, give an unconverged 2.20 eV. Extrapolating the mesh, from 108 and 256 points, changes that by 0.00 eV. Extrapolating the basis, by runs with harder PAW files and cutoffs of up to 260 eV on a coarser mesh, from r²SCAN, and by a remainder that is fitted to higher cutoffs in small cells, changes it by 0.00 eV. An edge lies between the mesh's points, where the correction is interpolated. The numerical error is about ±0.06 eV, mostly from the basis.", "Spin–orbit coupling narrows r²SCAN's gap by 0.21 eV."], "on_the_method": {"caveats": ["An edge lies between the mesh's points, where the correction is interpolated. The numerical error is about ±0.06 eV, mostly from the basis."], "uncertainty_of_the_calculation": {"band gap": "0.06 eV"}}}, "run_times": {"this_calculation": ["G₀W₀@HSE06 quasiparticle energies with their ground state, 2 runs (4 atoms, 403 bands, 100 eV screening cutoff): 13 min (108 k-points) and 13 min (72 k-points) on 16 vCPUs (AMD EPYC).", "G₀W₀@HSE06 quasiparticle energies with their ground state (4 atoms, 256 k-points, 403 bands, 100 eV screening cutoff): 2.2 h on 60 vCPUs (AMD EPYC).", "G₀W₀@r²SCAN quasiparticle energies with their ground state, 4 runs (4 atoms, 4 k-points): from 16 s (403 bands, 100 eV screening cutoff) to 7.1 min (1,583 bands, 260 eV screening cutoff) on 4 vCPUs (Intel Xeon), summing to 9.3 min.", "r²SCAN+rVV10 single point with band energies, 2 runs (4 atoms, 60 k-points): 7 s (bands at 33 k-points) and 10 s (bands at 41 k-points) on 4 vCPUs.", "r²SCAN single point, 2 runs (4 atoms): 3 s (60 k-points) and 11 s (252 k-points) on 4 vCPUs.", "r²SCAN single point with band energies, 7 runs (4 atoms, 60 k-points): from 4 s (bands at 14 k-points) to 10 s (bands at 77 k-points) on 4 vCPUs (Intel Xeon), summing to 42 s.", "r²SCAN+SOC single point with band energies (4 atoms, 60 k-points, with a search for the band edges over many further k-points): 91 s on 16 vCPUs (AMD EPYC).", "Together these used 142 vCPU-hours."]}}